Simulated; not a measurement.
{"formula": "SrGeO3", "space_group": "Pm-3m", "property": "the elastic constants, and the bulk, shear and Young's moduli, in a hybrid", "method": {"name": "small strains in a hybrid, starting from the crystal as relaxed in PBE0", "program": "dft", "run_in": "PBE0", "as_run": ["The DFT code strained the relaxed crystal in PBE0. Its stresses are corrected for a coarse k-mesh by runs of r²SCAN."], "in_general": "The crystal is strained slightly along each independent direction, in the hybrid that relaxed it and its own magnetic order. Each cell's atoms are relaxed on a coarse k-mesh, and r²SCAN's change of stress on a fine one corrects for that, except in a magnetic or correlated insulator, or where a strain nearly closes r²SCAN's gap. The moduli are Hill's means at 0 K. The DFT code relaxes the crystal and each strained cell's atoms, and gives the stresses. Our own scripts combine them and fit the constants."}, "notes": ["The DFT code strained the relaxed crystal in PBE0. Its stresses are corrected for a coarse k-mesh by runs of r²SCAN."], "values": {"bulk_modulus_in_GPa": 196, "shear_modulus_in_GPa": 136, "Young's_modulus_in_GPa": 331}, "structure": {"cell": {"a": 3.796}, "sites": [["Sr", "1a", 0, 0, 0], ["Ge", "1b", 0.5, 0.5, 0.5], ["O", "3c", 0, 0.5, 0.5]], "relaxed_in": "PBE0", "starting_structure": "a measured one from the Crystallography Open Database"}, "notes_on_the_results": {"notes": ["Elastic constants in GPa (atoms relaxed under strains of about 1%): C₁₁ = 335, C₁₂ = 126, C₄₄ = 163.", "A polycrystal, by Hill's mean: bulk modulus 196 GPa, shear modulus 136 GPa, Young's modulus 331 GPa, Poisson's ratio 0.22.", "Held at the hybrid's lattice and not its own, and with its atoms relaxed, r²SCAN gives a bulk modulus of 198 GPa and a shear modulus of 139 GPa."]}, "run_times": {"this_calculation": ["r²SCAN relaxation in a fixed cell for the elastic constants, 3 runs (5 atoms, 500 k-points, 1 step): 5 to 6 s each on 4 vCPUs (AMD EPYC), summing to 17 s.", "PBE0 relaxation in a fixed cell for the elastic constants, 2 runs (5 atoms, 5×5×5 k-mesh, 1 step): 5 to 7 s each on 16 vCPUs (AMD EPYC).", "r²SCAN single point for the elastic constants, 4 runs (5 atoms): from 5 s (5×5×5 k-mesh) to 17 s (500 k-points) on 4 vCPUs, summing to 53 s.", "Together these used 7.9 vCPU-minutes."]}}